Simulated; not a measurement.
{"formula": "Y3Ir2Ga9", "space_group": "Immm", "property": "Bader charges", "method": {"name": "r²SCAN, with Bader's analysis of the density", "program": "our DFT code", "known_error": "In our tests on over 100 crystals, our DFT code's and VASP's mean charges of an element differed by 0.01 e in the median, and by about 0.3 e at most, in perchlorates, where our DFT code's match a calculation with all the electrons."}, "notes": ["Sites are numbered by element in the order of the structure's list, and are given only where an element's atoms differ by 0.05 e or more.", "A Bader charge is not an oxidation state: in a salt it's usually smaller, and in an alloy it also counts how the atoms share the space.", "Our own script averages the atoms' charges, and gives any maximum of the density on a bond between two like atoms of a non-metal or metalloid to those atoms.", "Electrons between the atoms, as in an electride, count as an atom's unless the density has a maximum there.", "The values leave out spin–orbit coupling."], "values": {"mean_charges_e": {"Y": 1.63, "Ir": -1.35, "Ga": -0.24}, "charges_of_unlike_sites_e": {"Y1": 1.58, "Y2": 1.65, "Ga1": 0.32, "Ga2": -0.22, "Ga3": -0.4}, "mean_basin_volumes_Å3": {"Y": 15.4, "Ir": 22.5, "Ga": 17.3}}, "structure": {"cell": {"a": 4.234, "b": 9.423, "c": 12.363}, "sites": [["Y", "2a", 0, 0, 0], ["Y", "4i", 0, 0, 0.2974], ["Ir", "4h", 0, 0.1776, 0.5], ["Ga", "2d", 0.5, 0, 0.5], ["Ga", "8l", 0, 0.2822, 0.1339], ["Ga", "8l", 0, 0.364, 0.346]], "relaxed_in": "r²SCAN", "starting_structure": "a calculated one from the Alexandria database"}, "ground_state": {"method": "r²SCAN", "program": "our DFT code", "energy_above_hull_meV_per_atom": 64, "magnetic_order": "none"}, "run_times": {"this_property": ["Our DFT code, r²SCAN single point with Bader charges (14 atoms, 400 k-points): 25 s on 16 vCPUs (Intel Xeon)."]}}